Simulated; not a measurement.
{"fragment": "BBr3", "formula": "BBr3", "face": "Mo(321)", "about": "Part of a network of reactions for the thermal atomic layer deposition of Mo on itself. The slab was cut from the crystal at rev-vdW-DF2's lattice (a = 3.149 Å), and is 8.2 Å thick, with its lowest 45% of atoms held. It has narrow (110) terraces, between close-packed steps. In rev-vdW-DF2's tests of this slab with Cl, CO and an adatom, a finer k-mesh than the energies' moved an energy of adsorption by up to 0.02 eV (0.9%), a wider cell (where the site was the same) by 0.010 eV (0.5%), and more held layers by 0.007 eV (0.4%), where the percentages are of those energies' mean size.", "method": "Plane-wave PAW DFT. rev-vdW-DF2 made the structures and vibrations, from starts that learned potentials proposed, and r²SCAN+rVV10, optB88-vdW and RPBE are single points on those structures. optB88-vdW is close kin to rev-vdW-DF2, so their agreement shows little, and RPBE has no dispersion, so it binds large fragments too weakly. A star marks what is adsorbed. Each fragment is alone in its cell on a clean face, where a film that grows is crowded and rough. Energies are electronic, with no zero-point energy unless they say so. The slab is Mo66, with its lowest 30 atoms held, in a cell of 1.11 nm² by 25 Å, with a dipole correction. Its k-mesh is 2×2 shifted for structures and 3×3 for energies, which are extrapolated from a Gaussian smearing of 0.2 eV. Each energy had a search for lower electronic states. rev-vdW-DF2's also tested for a magnet, and the other methods have spin only where it found one. Free molecules and solids were relaxed in rev-vdW-DF2 too, in cells and meshes of their own, and each method has one cutoff for them and the slab. Atoms count as bonded within 1.22 times the sum of their covalent radii plus 0.1 Å, and hollows of different stacking aren't told apart. Wavenumbers are with the slab held still, so by the reduced mass the stretch of a bond to one of its atoms is too low, by up to about half where that atom is much the lighter.", "search": "The learned potential PET-MAD relaxed 112 starts, which were made by docking it at random sites. It then tried 64 changes to the lowest. Another learned potential relaxed 144 more starts. DFT relaxed 2 of the proposed structures.", "known_errors": ["Against 9 binding energies of H, O and small molecules on Ru, Rh and Ir, derived from measurements, the mean absolute error was 0.33 eV (29% of the mean size) in rev-vdW-DF2, 0.49 (43%) in r²SCAN+rVV10, 0.33 (29%) in optB88-vdW and 0.29 (25%) in RPBE. In rev-vdW-DF2, all of them were too strong. RPBE's error is mostly that of NH₃ and two alkanes, which it binds too weakly or not at all. In rev-vdW-DF2, 7 differences between them of over 0.2 eV (0.61 on average) were 25% off, and 100% had the right sign. So rev-vdW-DF2 missed our pass mark (0.2 eV and 25%, with differences under 50% off and 85% right in sign). Trends between faces are barely tested. No measured case had a halogen, a precursor or a large ligand, or was on Mo or a compound.", "A random 75 early fragments were searched again, about three times as hard and from another seed. In rev-vdW-DF2 that found a state over 0.1 eV lower (3% of a mean formation energy) in 6 of them, by at most 0.8 eV. The larger ones among them had had about 50 to 65 starts on PET-MAD, where later ones have 112."], "first_starts_that_became_something_else_on_PET-MAD": {"B* + 3 Br*": 52, "BBr* + 2 Br*": 37, "BBr2* + Br*": 9}, "run_times": ["a search for a fragment's poses with the learned potential PET-MAD (70 atoms): 504 s on 16 vCPUs (AMD EPYC).", "relaxations with a learned potential, and not DFT (70 atoms): 27 s on one shared H100.", "rev-vdW-DF2 relaxation of a slab, 3 runs (66 to 70 atoms): 29 to 362 s each on 16 vCPUs (AMD EPYC, Intel Xeon).", "rev-vdW-DF2 single point on a slab, with a search for lower electronic states, 2 runs (66 atoms): 16 to 300 s each on 16 vCPUs (AMD EPYC).", "r²SCAN+rVV10 single point on a slab, with a search for lower electronic states (66 atoms): 117 s on 16 vCPUs (AMD EPYC).", "optB88-vdW single point on a slab, with a search for lower electronic states (66 atoms): 36 s on 16 vCPUs (AMD EPYC).", "RPBE single point on a slab, with a search for lower electronic states (66 atoms): 34 s on 16 vCPUs (AMD EPYC)."]}